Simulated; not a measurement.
{"formula": "SrPb2Br6", "space_group": "C2/m", "property": "Bader charges", "method": {"name": "r²SCAN+rVV10, with Bader's analysis of the density", "program": "our DFT code", "known_error": "In our tests on over 100 crystals, our DFT code's and VASP's mean charges of an element differed by 0.01 e in the median, and by about 0.3 e at most, in perchlorates, where our DFT code's match a calculation with all the electrons."}, "notes": ["Sites are numbered by element in the order of the structure's list, and are given only where an element's atoms differ by 0.05 e or more.", "A Bader charge is not an oxidation state: in a salt it's usually smaller, and in an alloy it also counts how the atoms share the space.", "Our own script averages the atoms' charges, and gives any maximum of the density on a bond between two like atoms of a non-metal or metalloid to those atoms.", "The values leave out spin–orbit coupling.", "The remaining notes are on the crystal's structure and ground state.", "Without spin–orbit coupling, the gap in r²SCAN+rVV10 of a halide of Tl or Pb is typically about 10% too narrow.", "With spin–orbit coupling a gap in r²SCAN+rVV10 is usually too narrow, so it needn't be nearer the real one than the gap without."], "caution": "The crystal's structure or ground state is in some doubt; see the notes after the results.", "structure": {"cell": {"a": 17.854, "b": 4.531, "c": 7.722, "beta": 87.38}, "sites": [["Sr", "2a", 0, 0, 0], ["Pb", "4i", 0.3517, 0, 0.5938], ["Br", "4i", 0.1577, 0, 0.143], ["Br", "4i", 0.1878, 0, 0.656], ["Br", "4i", 0.52, 0, 0.7382]], "relaxed_in": "r²SCAN+rVV10", "starting_structure": "a calculated one from the Alexandria database"}, "values": {"mean_charges_e": {"Sr": 1.6, "Pb": 1.22, "Br": -0.67}, "charges_of_unlike_sites_e": {"Br1": -0.66, "Br2": -0.6, "Br3": -0.75}, "mean_basin_volumes_Å3": {"Sr": 19.7, "Pb": 25.2, "Br": 39.1}}, "ground_state": {"method": "r²SCAN+rVV10", "program": "our DFT code", "energy_above_hull_meV_per_atom": 30, "magnetic_order": "none"}, "notes_on_the_results": {"notes": ["The basins leave out 2% of the cell, where the density is under 0.001 electrons per bohr³.", "The remaining notes are on the crystal's structure and ground state.", "The crystal's relaxation moved far from the starting structure.", "The crystal's strongest bonds, judged by their lengths, formed layers before its relaxation, and now form a three-dimensional network."]}, "run_times": {"this_property": ["Our DFT code, r²SCAN+rVV10 single point with Bader charges (9 atoms, 150 k-points): 12 s on 16 vCPUs (Intel Xeon)."]}}